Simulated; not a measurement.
{"formula": "Cs2NaLuBi2", "space_group": "Ibam", "property": "refractive index and optical absorption", "method": {"name": "r²SCAN+rVV10 by independent particles, moved to HSE06's gap, without excitons, local fields, phonons or spin–orbit coupling", "program": "dft", "known_error": "In our tests on 54 crystals with direct gaps over 1.2 eV, it missed the refractive index measured below the gap by 3% on average, while Abbe numbers were about a quarter too high, and absorption near the edge was often only half the measured."}, "notes": ["If p, d or f levels of Bi form a band edge, spin–orbit coupling mixes them, which can brighten a weak or forbidden transition, though not one that parity forbids, and can shrink the spread between polarisations.", "The onsets share the error of HSE06's gap. In our tests on 56 compounds of Tl, Pb or Bi, HSE06 without spin–orbit coupling missed the measured gap by 0.5 eV on average, and was usually too wide.", "Coordinates of k are in the reciprocal axes of the conventional cell.", "The remaining notes are on the crystal's structure and ground state.", "Without spin–orbit coupling, the gap in r²SCAN+rVV10 of a compound of Pb, Bi or Po can be far wider than the real one, as it is in PbTe and Bi₂Te₃.", "With spin–orbit coupling a gap in r²SCAN+rVV10 is usually too narrow, so it needn't be nearer the real one than the gap without."], "caution": "Some of these results are doubtful; see the notes after them.", "structure": {"cell": {"a": 7.598, "b": 17.593, "c": 7.508}, "sites": [["Cs", "8j", 0.2181, 0.1788, 0], ["Na", "4a", 0, 0, 0.25], ["Lu", "4b", 0.5, 0, 0.25], ["Bi", "8j", 0.2239, 0.4047, 0]], "relaxed_in": "r²SCAN+rVV10", "starting_structure": "a guess, made by putting other elements into another crystal's structure, and relaxing or resizing it with learned potentials"}, "values": {"refractive_index_at_long_wavelengths": 2.65, "electronic_permittivity": 7.01, "refractive_index_at_589_nm": 3.51, "refractive_index_at_589_nm_by_polarisation": {"along a": 3.22, "along b": 3.2, "along c": 4.13}, "birefringence_at_long_wavelengths": 0.161, "birefringence_at_589_nm": 0.933, "abbe_number": null, "onset_of_direct_absorption_at_1_per_μm_eV": 2.02, "onset_above_band_gap_eV": 0.72, "onset_of_direct_absorption_at_10_per_μm_eV": 2.24, "direct_absorption_at_589_nm_per_μm": 4.8, "efficiency_of_an_ideal_solar_cell_0.5_μm_thick_by_direct_absorption_percent": 15.3}, "ground_state": {"method": "r²SCAN+rVV10", "program": "dft", "energy_above_hull_meV_per_atom": 0, "magnetic_order": "none"}, "notes_on_the_results": {"notes": ["Every transition is moved up by 0.19 eV, which makes the least direct gap 1.74 eV, as in HSE06. The band gap in HSE06 is 1.30 eV, and without phonons nothing is absorbed between the two.", "The transition across r²SCAN+rVV10's least direct gap, at a point near k = (0.54, 0, 0), is weak: its Kane energy 2|p|²/m is 0.13 eV, as a mean over polarisations (0.00 along a, 0.40 along b and 0.00 along c). The first transition at that point whose mean Kane energy is 1 eV or more lies 0.52 eV higher.", "Some polarisation reaches 1 per μm at 1.76 eV, and at 2.13 eV all of them do, a spread of 0.37 eV. By axis, it is first reached at 2.13 eV along a, 1.76 eV along b and 2.01 eV along c. In between, the strongest absorption falls back to 1.3 per μm, at 2.02 eV.", "Up to 9 eV, the mean ε₂, smoothed by 0.1 eV, has a peak of 10 at 3.6 eV.", "Light of 589 nm lies above the direct gap, so the index there is the real part of a complex one, which we haven't tested and which can change fast with the wavelength. The mean index rises by 0.4536 from 656 to 486 nm, for an Abbe number of 5.5, which doesn't count, since the crystal absorbs at or near those wavelengths.", "The mean indices, the absorption, its onsets and the efficiency are from n and k averaged over the three principal polarisations, whose permittivities are the eigenvalues of the complex tensor. The electronic permittivity is the mean of those eigenvalues in the static limit, and so needn't be the mean index squared. At 589 nm the three polarisations have indices of 3.20, 3.22 and 4.13, and coefficients 4πk/λ of 1.7, 0.74 and 12 per μm. Where the polarisations differ much, a real film or powder can be far from their mean, depending on its grains' size and orientation.", "Sunlight (AM1.5G) offers 35.7 mA/cm² above the band gap of 1.30 eV, of which a film 500 nm thick on a mirror, with no reflection at its front, absorbs 16.9 by direct transitions. With only the radiative loss of a perfect absorber with that gap, a film's efficiency would be 15.3%. With so indirect a gap a real film also absorbs with a phonon's help, as silicon does, and could be far more efficient.", "Spin–orbit coupling, which is left out, narrows the least direct gap by 0.32 eV, and may move the onsets by as much. The absorption at 589 nm could then be much stronger. A solar cell's efficiency could be far from this one."]}, "run_times": {"this_property": ["HSE06 single point with band energies (12 atoms, 32 k-points, bands at 5 k-points): 35 s on 32 vCPUs (Intel Xeon).", "r²SCAN+rVV10 single point with independent-particle optics (12 atoms, 32 k-points, 176 bands, k·p interpolation between the k-points): 2.4 min on 4 vCPUs (Intel Xeon).", "r²SCAN+rVV10 single point with independent-particle optics (12 atoms, 32 k-points, 1 k-point for the optics, 37 empty bands): 55 s on 4 vCPUs (Intel Xeon).", "Together these used 32 vCPU-minutes."]}}